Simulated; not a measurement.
{"formula": "La2BiO2", "space_group": "I4/mmm", "property": "dilute substitutional solute", "of": {"solute": "Mo"}, "method": {"name": "r²SCAN supercell, relaxed in a fixed cell and corrected for its strain", "program": "dft", "known_error": "In pure non-magnetic metals, plain r²SCAN missed 22 measured heats of solution by 0.13 eV on average and up to 0.5, 32 changes of volume by 0.6 Å³ and up to 3.8, with transition metals' the worst, and 18 bindings with a vacancy by 0.07 eV and up to 0.2, and all three heats at saturation were 0.3 to 0.7 eV too high; no compound was checked."}, "notes": ["Those differ slightly, which adds to the error of any difference between the runs, and can by itself fail a check.", "One atom of Mo took the place of one of La or Bi or O in a supercell of 50 atoms that repeats every 9.6 Å, and the atoms were relaxed in the fixed cell. Each of three unlike sites was calculated.", "No site between the atoms was calculated. Each relaxation kept its starting symmetry, so a lower form with less would have been missed. Zero-point motion and the entropy of vibrations are left out.", "The values leave out spin–orbit coupling."], "caution": "Some of these results are doubtful; see the notes after them.", "structure": {"cell": {"a": 4.077, "c": 14.239}, "sites": [["La", "4e", 0, 0, 0.3353], ["Bi", "2a", 0, 0, 0], ["O", "4d", 0, 0.5, 0.25]], "relaxed_in": "r²SCAN", "starting_structure": "a calculated one from the Materials Project"}, "values": {"heat_of_solution_from_its_element_eV": null, "heat_of_solution_at_saturation_eV": null, "change_of_volume_Å3_per_solute_atom": null}, "ground_state": {"method": "r²SCAN", "program": "dft", "energy_above_hull_meV_per_atom": 0, "magnetic_order": "none"}, "notes_on_the_results": {"notes": ["With the Mo on La, a check fails. The electrons or holes that it frees crowd the bands of so small a supercell, which can make its energy far too high. So the numbers below are only as calculated, and none counts as a value.", "Its heat of solution on La is 2.82 eV, counted from bcc Mo (space group Im-3m). That is for the growth of the host that favours the solute most, with a chemical potential, counted from the element at 0 K, of −3.55 eV for La, in equilibrium with elemental Bi and solid La₂O₃ from the Materials Project. It would be 3.18 eV on Bi and 4.70 eV on O, in the growth that favours each. So those differences aren't site preferences. In a growth in which the host is poorest in La, the Mo prefers the site of La to that of Bi by 1.88 eV. In a growth in which the host is poorest in Bi, the Mo prefers the site of Bi to that of O by 1.52 eV. In a growth in which the host is poorest in O, the Mo prefers the site of Bi to that of O by 1.52 eV. None of the compounds of Mo that were calculated would form first in that growth, so the heat at saturation is the same. The higher that is, the less dissolves.", "Relaxing moves the nearest atoms: 4 O by 0.11 Å inwards on average. By the cell's stress and the host's bulk modulus, each atom of Mo would shrink the crystal by 11.8 Å³, or 50% of a mean atom's volume. For the fixed cell's strain, 0.02 eV has been taken off its energy there. The Mo has a moment of 1.40 μB. A real solute's may fluctuate or be screened, which this calculation can't show, and its size and heat depend on it. The cell has a net moment of 2.61 μB, along the solute's."]}, "run_times": {"this_property": ["Choice of a supercell: 3 s on 16 vCPUs (AMD EPYC).", "r²SCAN single point, 3 runs (5 atoms, 1,280 k-points): 21 to 27 s each on 4 vCPUs (AMD EPYC), summing to 75 s.", "r²SCAN single point, 8 runs (50 atoms): from 62 s (18 k-points, spin-polarised) to 4.5 min (128 k-points) on 16 vCPUs (AMD EPYC), summing to 23 min.", "r²SCAN relaxation in a fixed cell, 8 runs (50 atoms, 18 k-points): from 41 s (6 steps) to 4.2 min (13 steps) on 16 vCPUs (AMD EPYC), summing to 18 min.", "r²SCAN single point (50 atoms, 128 k-points, spin-polarised): 40 min on 16 vCPUs (AMD EPYC).", "Together these used 22 vCPU-hours.", "Its runs, timed or not, include those on the perfect crystal, but not any shared ones behind its elements' energies and its competing phases."]}}